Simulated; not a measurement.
{"formula": "Rh3Sn", "space_group": "I4/mmm", "property": "Bader charges", "method": {"name": "r²SCAN, with Bader's analysis of the density", "program": "our DFT code", "known_error": "In our tests on over 100 crystals, our DFT code's and VASP's mean charges of an element differed by 0.01 e in the median, and by about 0.3 e at most, in perchlorates, where our DFT code's match a calculation with all the electrons."}, "notes": ["Sites are numbered by element in the order of the structure's list, and are given only where an element's atoms differ by 0.05 e or more.", "A Bader charge is not an oxidation state: in a salt it's usually smaller, and in an alloy it also counts how the atoms share the space.", "Our own script averages the atoms' charges, and gives any maximum of the density on a bond between two like atoms of a non-metal or metalloid to those atoms.", "Electrons between the atoms, as in an electride, count as an atom's unless the density has a maximum there.", "The values leave out spin–orbit coupling.", "The remaining notes are on the crystal's structure and ground state.", "The magnetic orders were compared without spin–orbit coupling, which is strong on Rh, and can change which is lowest."], "caution": "The crystal's structure or ground state is in some doubt; see the notes after the results.", "values": {"mean_charges_e": {"Rh": -0.28, "Sn": 0.84}, "charges_of_unlike_sites_e": {"Rh1": -0.22, "Rh2": -0.31}, "mean_basin_volumes_Å3": {"Rh": 15.4, "Sn": 14.3}}, "structure": {"cell": {"a": 3.996, "c": 7.579}, "sites": [["Rh", "2a", 0, 0, 0], ["Rh", "4d", 0, 0.5, 0.25], ["Sn", "2b", 0, 0, 0.5]], "relaxed_in": "r²SCAN", "starting_structure": "a calculated one from the Materials Project"}, "ground_state": {"method": "r²SCAN", "program": "our DFT code", "energy_above_hull_meV_per_atom": 21, "magnetic_order": "ferromagnetic"}, "notes_on_the_results": {"notes": ["The remaining notes are on the crystal's structure and ground state.", "The crystal lies 21 meV per atom above another structure of this formula, one from our own calculations in space group I4/mmm too but with its atoms arranged differently.", "DFT often gives a metal weak moments that the real one lacks, so this one's may not be real."]}, "run_times": {"this_property": ["Our DFT code, r²SCAN single point with Bader charges (4 atoms, 3,456 k-points, spin-polarised): 34 s on 4 vCPUs (AMD EPYC)."]}}